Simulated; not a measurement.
{"formula": "BaAu6Ge4", "space_group": "P1", "property": "Bader charges", "method": {"name": "r²SCAN, with Bader's analysis of the density", "program": "our DFT code", "known_error": "In our tests on over 100 crystals, our DFT code's and VASP's mean charges of an element differed by 0.01 e in the median, and by about 0.3 e at most, in perchlorates, where our DFT code's match a calculation with all the electrons."}, "notes": ["Sites are numbered by element in the order of the structure's list, and are given only where an element's atoms differ by 0.05 e or more.", "A Bader charge is not an oxidation state: in a salt it's usually smaller, and in an alloy it also counts how the atoms share the space.", "Our own script averages the atoms' charges, and gives any maximum of the density on a bond between two like atoms of a non-metal or metalloid to those atoms.", "Electrons between the atoms, as in an electride, count as an atom's unless the density has a maximum there.", "The values leave out spin–orbit coupling."], "caution": "The crystal's structure or ground state is in some doubt; see the notes after the results.", "values": {"mean_charges_e": {"Ba": 1.39, "Au": -0.52, "Ge": 0.43}, "charges_of_unlike_sites_e": {"Au1": -0.35, "Au2": -0.62, "Au3": -0.53, "Au4": -0.48, "Au5": -0.53, "Au6": -0.59, "Ge1": 0.37, "Ge2": 0.5, "Ge3": 0.4, "Ge4": 0.44}, "mean_basin_volumes_Å3": {"Ba": 25.2, "Au": 23.6, "Ge": 18.1}}, "structure": {"cell": {"a": 6.513, "b": 6.4, "c": 6.967, "alpha": 77.09, "beta": 59.1, "gamma": 91.88}, "sites": [["Ba", "1a", 0, 0, 0], ["Au", "1a", 0.0994, 0.6134, 0.5258], ["Au", "1a", 0.14, 0.1262, 0.3851], ["Au", "1a", 0.467, 0.824, 0.0521], ["Au", "1a", 0.4531, 0.9337, 0.5042], ["Au", "1a", 0.3873, 0.5024, 0.7446], ["Au", "1a", 0.8317, 0.4853, 1.0134], ["Ge", "1a", 0.1007, 0.4872, 0.1912], ["Ge", "1a", 0.4683, 0.3483, 0.416], ["Ge", "1a", 0.5543, 0.2567, -0.055], ["Ge", "1a", 0.7494, 0.8423, 0.6333]], "relaxed_in": "r²SCAN", "starting_structure": "a calculated one from the Alexandria database"}, "ground_state": {"method": "r²SCAN", "program": "our DFT code", "energy_above_hull_meV_per_atom": 102, "magnetic_order": "none"}, "notes_on_the_results": {"notes": ["The remaining notes are on the crystal's structure and ground state.", "The crystal's relaxation moved far from the starting structure."]}, "run_times": {"this_property": ["Our DFT code, r²SCAN single point with Bader charges (11 atoms, 392 k-points): 74 s on 16 vCPUs (Intel Xeon)."]}}